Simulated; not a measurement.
{"formula": "Sc2PtZn", "space_group": "P4/mmm", "property": "electric field gradients and quadrupole couplings", "method": {"name": "r²SCAN", "program": "dft", "known_error": "These runs use's own PAW data, which differ from the ground state's."}, "notes": ["The gradients are for atoms at rest. Vzz is the tensor's principal value of largest size. A coupling is the size of eQVzz/h, for the isotope's tabulated quadrupole moment Q (Stone, IAEA, INDC(NDS)-0833, 2021).", "Spin–orbit coupling is left out, which can move the gradients at and beside Pt. In our tests it moved some heavy elements' by next to nothing, and Bi's in Bi₂Se₃ by over half.", "We haven't compared a gradient at Pt with measurement, so the known error doesn't cover it."], "caution": "Some of these results are doubtful; see the notes after them.", "values": {"sites": {"Sc": {"Vzz_1e21_V_per_m2": 1.91, "asymmetry": 0.63, "isotope": "45Sc", "quadrupole_coupling_size_MHz": 10.1, "highest_NQR_line_MHz": 2.08}, "Pt": {"Vzz_1e21_V_per_m2": 13.6, "asymmetry": 0.0, "Vzz_axis": "along c"}, "Zn": {"Vzz_1e21_V_per_m2": -2.34, "asymmetry": 0.0, "isotope": "67Zn", "quadrupole_coupling_size_MHz": 6.9, "highest_NQR_line_MHz": 2.07}}}, "structure": {"cell": {"a": 4.637, "c": 3.329}, "sites": [["Sc", "2e", 0, 0.5, 0.5], ["Pt", "1a", 0, 0, 0], ["Zn", "1c", 0.5, 0.5, 0]], "relaxed_in": "r²SCAN", "starting_structure": "a calculated one from the Open Quantum Materials Database"}, "ground_state": {"method": "r²SCAN", "program": "dft", "energy_above_hull_meV_per_atom": 0, "magnetic_order": "none"}, "notes_on_the_results": {"notes": ["By Löwdin's projections in the DFT code, Pt's d orbitals hold 9.03 electrons, and dxy + dx²−y² − (dxz + dyz)/2 − dz² is −0.01, with z along the axis of Vzz. These counts move charge from anions to cations, so they compare only between sites with like neighbours, and to about 0.03 electron. A positive imbalance makes Vzz more positive, but uneven p orbitals, which aren't counted, often outweigh it.", "The gradient at Pt is what is left of large parts that cancel.", "At Sc and Zn, a coarser mesh of k-points may change the gradient by up to a quarter, or by 0.04 × 10²¹ V/m² where it is small."]}, "run_times": {"this_property": ["r²SCAN single point with electric field gradients (4 atoms, 13,872 k-points): 1.8 min on 4 vCPUs (Intel Xeon).", "r²SCAN single point with electric field gradients on a coarser k-mesh as a check (4 atoms, 5,408 k-points): 34 s on 4 vCPUs (Intel Xeon).", "r²SCAN single point (4 atoms, 2,744 k-points): 20 s on 4 vCPUs (AMD EPYC).", "Together these used 11 vCPU-minutes."]}}